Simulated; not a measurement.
{"formula": "Na2SnBr6", "space_group": "P-31m", "property": "one free layer's structure and bands, and the energy to peel it off the crystal", "method": {"name": "r²SCAN+rVV10, with HSE06 for the gap that is marked so", "program": "dft", "known_error": "In our tests its exfoliation energies lay within the wide scatter of measurements for three crystals and 35% under the one measurement for a fourth, the gaps of 11 monolayers were on average a fifth narrower than tunnelling spectra give on a substrate (which itself narrows them), and the ionisation energies of three dichalcogenides were within 0.15 eV of the usual values on a substrate, so that with the narrow gaps their affinities came out 0.4 to 0.6 eV too large, while wide-gap BN's ionisation energy was 1.5 eV too small. Those tests were all without HSE06."}, "notes": ["The layer's other figures leave out spin–orbit coupling.", "The shortest contact between the crystal's layers is Br–Br.", "The layer was relaxed with about 14 Å of vacuum between its images, keeping its symmetry, and wasn't tested for distortions or unstable vibrations. Its cell is converged to about 0.3% by its stress, with any steps made between relaxations in fixed cells.", "The space group and the ground state are the bulk crystal's, as are the sizes of the errors in the later notes, though their warnings about the method hold for the layer too.", "The remaining notes are on the crystal's structure and ground state.", "The gap of a halide in r²SCAN+rVV10 is typically 25 to 35% too narrow, by our tests."], "caution": "Some of these results are doubtful; see the notes after them.", "structure": {"free_layer": {"layer_group_in_its_standard_setting": "p-31m", "cell": {"a": 7.111, "b": 7.111, "gamma": 120.0}, "columns": ["element", "x", "y", "height_Å"], "atoms": [["Na", 0.3333, 0.6667, 0.0], ["Na", 0.6667, 0.3333, 0.0], ["Sn", 0.0, 0.0, 0.0], ["Br", 0.0, 0.3, -1.539], ["Br", 0.3, 0.0, -1.539], ["Br", 0.7, 0.7, -1.539], ["Br", 0.0, 0.7, 1.539], ["Br", 0.3, 0.3, 1.539], ["Br", 0.7, 0.0, 1.539]], "relaxed_in": "r²SCAN+rVV10"}, "bulk_crystal": {"cell": {"a": 7.082, "c": 6.402}, "sites": [["Na", "2c", "1/3", "2/3", 0], ["Sn", "1a", 0, 0, 0], ["Br", "6k", 0.3017, 0, 0.2405]], "relaxed_in": "r²SCAN+rVV10", "starting_structure": "a calculated one, made by putting other elements into a structure from the Materials Project or the Crystallography Open Database and relaxing it with the learned potential PET-OMat"}}, "values": {"exfoliation_energy_meV_per_Å2": 8.6, "exfoliation_energy_meV_per_atom": 42, "exfoliation_energy_from_a_better_stacking_meV_per_Å2": 10.2, "layer_band_gap_eV": 2.78, "layer_gap_is_direct": null, "layer_least_direct_gap_eV": 2.81, "layer_least_direct_gap_at": "K", "layer_band_gap_hse06_eV": 3.51, "layer_band_gap_with_spin_orbit_eV": 2.7, "layer_ionisation_energy_eV": 7.74, "layer_electron_affinity_eV": 4.96, "layer_magnetic_order": "none", "layer_thickness_between_outermost_nuclei_Å": 3.08, "layer_strain_when_freed_percent": 0.4, "layer_spacing_in_the_crystal_Å": 6.4, "shortest_contact_between_layers_Å": 3.95}, "ground_state": {"method": "r²SCAN+rVV10", "program": "dft", "energy_above_hull_meV_per_atom": 8, "magnetic_order": "none"}, "notes_on_the_results": {"notes": ["By an estimate from runs of rigid layers, the crystal would gain 1.6 meV/Å² by sliding its layers to another stacking.", "The layer's gap comes out indirect, with its valence top at K and its conduction bottom at Γ, but by under 0.1 eV, too little for the method to settle.", "In HSE06, by the DFT code, at the same positions and without spin–orbit coupling, the layer's gap is 3.51 eV, direct or nearly so. The crystal's gap in HSE06 is 2.95 eV.", "In the DFT code's r²SCAN+rVV10, the layer's gap is 2.70 eV with spin–orbit coupling and 2.78 eV without.", "The remaining notes are on the crystal's structure and ground state.", "The crystal lies 8 meV per atom above another structure of this formula, one built by analogy with a form of K₂SnBr₆, in space group P2_1/c."]}, "run_times": {"this_property": ["r²SCAN+rVV10 single point, 10 runs (9 atoms): from 8 s (80 k-points) to 19 s (12 k-points, cell with vacuum) on 4 vCPUs (Intel Xeon), summing to 2.1 min.", "r²SCAN+rVV10 relaxation in a fixed cell, 3 runs (9 atoms, 16 k-points, cell with vacuum, 4 steps): 28 to 29 s each on 4 vCPUs (Intel Xeon), summing to 86 s.", "r²SCAN+rVV10 single point with band energies, 2 runs (9 atoms, bands at 28 k-points, cell with vacuum): 7 s (16 k-points) and 7 s (12 k-points) on 16 vCPUs (AMD EPYC).", "r²SCAN+rVV10 single point with band energies, 2 runs (9 atoms, bands at 18 k-points, cell with vacuum): 30 s (12 k-points) and 35 s (16 k-points) on 4 vCPUs (Intel Xeon).", "HSE06 single point with band energies, 2 runs (9 atoms): 16 s (4×4×4 k-mesh, bands at 3 k-points) and 19 s (12 k-points, bands at 5 k-points, cell with vacuum) on 16 vCPUs (AMD EPYC).", "r²SCAN+rVV10+SOC single point with band energies (9 atoms, 12 k-points, bands at 10 k-points, cell with vacuum): 8 s on 16 vCPUs (AMD EPYC).", "Together these used 34 vCPU-minutes."]}}